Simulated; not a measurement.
{"formula": "NaBaBiZrO6", "space_group": "F-43m", "property": "band gap", "method": {"name": "HSE06, without phonons or spin–orbit coupling, but for the values that name the coupling", "program": "dft", "known_error": "In our tests on 150 semiconductors to which it gave 1 to 4 eV, HSE06 missed the measured gap by 0.3 eV on average, and was up to about 1 eV too narrow in ionic ones."}, "notes": ["The change that spin–orbit coupling makes to the gap is from HSE06 made self-consistent with it."], "values": {"band_gap_eV": 3.03, "gap_type": "indirect, but nearly direct", "valence_top_at": "Γ", "conduction_bottom_at": "X", "least_direct_gap_eV": 3.05, "least_direct_gap_at": "X", "band_gap_with_spin_orbit_eV": 3.07, "gap_type_with_spin_orbit": "indirect", "least_direct_gap_with_spin_orbit_eV": 3.1}, "structure": {"cell": {"a": 8.324}, "sites": [["Na", "4a", 0, 0, 0], ["Ba", "4b", 0.5, 0.5, 0.5], ["Bi", "4c", 0.25, 0.25, 0.25], ["Zr", "4d", 0.75, 0.75, 0.75], ["O", "24g", 0.5003, 0.25, 0.25]], "relaxed_in": "r²SCAN", "starting_structure": "a calculated one from the Materials Project"}, "ground_state": {"method": "r²SCAN", "program": "dft", "energy_above_hull_meV_per_atom": 36, "band_gap_eV": 1.98, "band_gap_with_spin_orbit_eV": 2.02, "magnetic_order": "none"}, "notes_on_the_results": {"notes": ["The remaining notes are on the crystal's structure and ground state.", "Another structure of this formula, one from the Materials Project in space group Pnnn, lies 6 meV per atom below the crystal."]}, "run_times": {"this_property": ["HSE06 single point (10 atoms, 4×4×4 k-mesh): 14 s on 16 vCPUs (Intel Xeon).", "HSE06 single point with band energies (10 atoms, 3×3×3 k-mesh, bands at 1 k-point): 4 s on 16 vCPUs (AMD EPYC).", "HSE06+SOC single point with band energies (10 atoms, 3×3×3 k-mesh, bands at 1 k-point): 30 s on 16 vCPUs (Intel Xeon).", "Together these used 13 vCPU-minutes."]}}